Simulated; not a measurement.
{"formula": "ZrTi2Pd3", "space_group": "P4/mmm", "property": "magnetic ground state among collinear orders", "method": {"name": "r²SCAN", "program": "dft", "known_error": "On metals with no moment on V to Ni or in an f shell in our tests, it told rightly whether a magnet has a net moment or is an antiferromagnet in 4 of 7, gave moments to 7 of 18 that have no magnetic order, and made weak magnets' moments several times too large. Its competing phases and elements may have used any of our builds. Put on one zero, their energies agreed within 0.13 meV per atom in nine of ten, but about one magnetic run in fifty ended in another state."}, "notes": ["The moments are spins alone, and a site's is that within a sphere whose radius is about 0.4 of its atom's shortest bond.", "r²SCAN can give a metal moments that are too large, or that the real one lacks, and can choose the wrong order."], "caution": "Some of these results are doubtful; see the notes after them.", "structure": {"cell": {"a": 2.904, "c": 11.606}, "sites": [["Zr", "1a", 0, 0, 0], ["Ti", "2g", 0, 0, 0.3385], ["Pd", "1d", 0.5, 0.5, 0.5], ["Pd", "2h", 0.5, 0.5, 0.182]], "relaxed_in": "r²SCAN", "starting_structure": "a calculated one from the Alexandria database"}, "values": {"magnetic_order": "antiferromagnetic", "kind_of_order_is_decided_in_this_method": true, "net_moment_μB_per_formula_unit": 0.0, "site_moments_μB": {"Ti": [0.65, -0.65]}, "list_of_orders": [{"order": "the ground state's order (spins opposed in none of the Ti–Ti pairs at 2.91 Å, all at 3.75 Å and all at 7.83 Å)", "energy_meV_per_magnetic_atom": -6.9}, {"order": "spins opposed in none of the Ti–Ti pairs at 2.91 Å, all at 3.75 Å and none at 7.83 Å", "energy_meV_per_magnetic_atom": -6.3}, {"order": "parallel spins", "energy_meV_per_magnetic_atom": 0}, {"order": "spins opposed in none of the Ti–Ti pairs at 2.91 Å, none at 3.75 Å and all at 7.83 Å", "energy_meV_per_magnetic_atom": 0.9}]}, "ground_state": {"method": "r²SCAN", "program": "dft", "energy_above_hull_meV_per_atom": 84}, "notes_on_the_results": {"notes": ["By their coarse meshes of k-points, the list's energies can be several meV off.", "Spins are parallel out to 2.90 Å, and opposed in all of the Ti–Ti pairs at 3.75 Å and in none at 4.11 Å. The spins form alternating (001) layers, 3.8 to 7.9 Å apart.", "This is the lowest state found from 15 collinear starts. The list's distances and energies, per Ti, are from rougher runs with fewer k-points, on the structure relaxed from parallel spins. With the two compared states relaxed and with the full k-points, this state lies 5.0 meV per Ti below parallel spins. The list leaves out further states, from +9.4 up."]}}